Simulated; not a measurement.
{"series": "The I2 stacking fault on (0 0 0 1) in hcp Ru(1−x)Re(x)", "what_changes": "the composition", "about": "These values are gathered from the members' own records, and the series may have further members that aren't given here. A pair of members is compared in the methods that have both. The methods disagree on it if two put it in opposite orders, each by more than any stated margin, and it's otherwise too close to tell if one is within that margin. Signs are counted likewise. A percentage is null where the mean size is within the margin. Agreement between methods doesn't show that they're right.", "quantities": [{"quantity": "the fault's energy, in mJ/m²", "methods_and_checks": ["r²SCAN relaxed a member in our DFT code, with plane waves and PAW, and any other functional is a single point on that structure, scaled to its own volume but for HSE06 and TASK. The changes from the pure host missed their check against six measured alloys, of Cu, Ag, Ni and Ge. All fell, as measured, but five fell too far, and the median error was 91% (19 mJ/m²). In Cu that can take the energy below zero, where the measured ones stay positive. The one semiconductor was GeSi, whose measured change is within its own error. Real alloys needn't be random."], "members": [{"member": "x = 0", "r2SCAN": 663.0, "PBEsol": 651.0, "RPBE": 582.0}, {"member": "x = 0.25", "note": "Its 3 quasirandom cells span 1.9 mJ/m².", "r2SCAN": 642.0, "PBEsol": 630.0, "RPBE": 569.0, "r2SCAN in VASP": 634.0}, {"member": "x = 0.5", "note": "Its 3 quasirandom cells span 4.3 mJ/m².", "r2SCAN": 540.0, "PBEsol": 529.0, "RPBE": 487.0}], "agreement": {"margin": 3.0, "all methods": {"on_each_member's_sign": {"agree": 3, "disagree": 0}, "on_each_pair's_order": {"agree": 3, "disagree": 0}}, "PBEsol against r2SCAN": {"on_each_member's_sign": {"agree": 3, "disagree": 0}, "on_each_pair's_order": {"agree": 3, "disagree": 0}, "mean_difference": -11.7, "mean_absolute_difference_as_percent_of_the_mean_size": 1.9, "mean_absolute_difference_in_changes_between_members_as_percent_of_their_mean_size": 0.8}, "RPBE against r2SCAN": {"on_each_member's_sign": {"agree": 3, "disagree": 0}, "on_each_pair's_order": {"agree": 3, "disagree": 0}, "mean_difference": -69.0, "mean_absolute_difference_as_percent_of_the_mean_size": 11.2, "mean_absolute_difference_in_changes_between_members_as_percent_of_their_mean_size": 22.8}}}]}